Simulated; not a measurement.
{"formula": "Y2In3Ga3", "space_group": "Pmmm", "property": "Bader charges", "method": {"name": "r²SCAN, with Bader's analysis of the density", "program": "our DFT code", "known_error": "In our tests on over 100 crystals, our DFT code's and VASP's mean charges of an element differed by 0.01 e in the median, and by about 0.3 e at most, in perchlorates, where our DFT code's match a calculation with all the electrons."}, "notes": ["Sites are numbered by element in the order of the structure's list, and are given only where an element's atoms differ by 0.05 e or more.", "A Bader charge is not an oxidation state: in a salt it's usually smaller, and in an alloy it also counts how the atoms share the space.", "Our own script averages the atoms' charges, and gives any maximum of the density on a bond between two like atoms of a non-metal or metalloid to those atoms.", "Electrons between the atoms, as in an electride, count as an atom's unless the density has a maximum there."], "values": {"mean_charges_e": {"Y": 1.48, "In": -0.38, "Ga": -0.61}, "charges_of_unlike_sites_e": {"In1": -0.42, "In2": -0.37, "In3": -0.35}, "mean_basin_volumes_Å3": {"Y": 16.3, "In": 24.9, "Ga": 22.6}}, "structure": {"cell": {"a": 4.332, "b": 4.451, "c": 9.083}, "sites": [["Y", "2q", 0, 0, 0.259], ["In", "1b", 0.5, 0, 0], ["In", "1e", 0, 0.5, 0], ["In", "1g", 0, 0.5, 0.5], ["Ga", "1d", 0.5, 0, 0.5], ["Ga", "2t", 0.5, 0.5, 0.2587]], "relaxed_in": "r²SCAN", "starting_structure": "a calculated one from the Alexandria database"}, "ground_state": {"method": "r²SCAN", "program": "our DFT code", "energy_above_hull_meV_per_atom": 60, "magnetic_order": "none"}, "run_times": {"this_property": ["Our DFT code, r²SCAN single point with Bader charges (8 atoms, 504 k-points): 29 s on 4 vCPUs (AMD EPYC)."]}}